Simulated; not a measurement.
{"material": "amorphous SiO₂/largely crystalline HfO₂ with an oxide layer of 75% Al and 25% Hg", "family": "dipole layers between amorphous silica and largely crystalline hafnia", "design": {"dopant": "Al", "codopant": "Hg", "share": 25}, "added_cations_1e14_per_cm2": {"Al": 5.44, "Hg": 1.81}, "method": "Learned potentials made this structure. NEP89 quenched the two films, and PET-MAD relaxed them, and then, with every mass set to 25 u, melted the middle of the stack at 5000 K, held it at 3200 K for 4.5 ps, cooled it to 1400 K in 9 ps and then to 100 K, and relaxed it. r²SCAN at 500 eV (PAW, Γ point, dipole correction) then relaxed it for up to 12 steps, towards 0.12 eV/Å. Atoms tagged 0 stayed where the potentials put them, and those tagged 2 moved as one body. The undoped stacks' and crystalline oxides' values were calculated beforehand in the DFT code, with the same PAW files. A threshold shift is the vacuum step of a blank, which is the same stack with a layer of HfO₂, less this stack's.", "check_against_measurements": "This method missed its check: for six elements, differences between mean shifts were 0.32 V off, where 0.25 was allowed and predicting no change gives 0.44. That supports a large change's direction, and not its size. The other quantities are unchecked. Measured with Al alone, in other stacks: +40 mV for each 10¹⁴/cm² (Suarez-Segovia et al., IEEE Electron Device Letters), and +0.12 V for 0.56 nm of its oxide (Zheng et al., IEEE Transactions on Electron Devices, 2022). No measured shift was compared for Hg.", "limits": "There is no silicon channel, gate metal or fixed charge, and the layer was put at the interface by hand. The potentials have no explicit long-range electrostatics. PET-MAD's energies favour large dipoles more than r²SCAN's do, so it probably exaggerates differences between layers. The slab's free faces can set its gap. The melt's height is fixed by an assumed volume for each oxide, which the added thickness mostly repeats.", "note": "This is one small glass. Its step scatters from glass to glass by 0.6 to 1.2 V, depending on the layer, so only the mean of many is a prediction. A state's shares are as the DFT code divides it among the atoms, and another division would give other shares.", "zero_of_the_shifts": "The blank only adds HfO₂ to HfO₂, which should shift nothing, yet its vacuum step lies 0.26 ± 0.05 V from that of the stack with no layer, for an unknown cause. So the zero of these shifts is unsure by about that much, and those from the blank were mostly more negative than the measured ones.", "threshold_shift_of_all_cells_V": {"mean": -0.363, "standard_error": 0.088, "cells": 101, "mean_from_the_stack_with_no_layer": -0.082}, "left_out_of_the_mean_because": "the gap was under 0.2 eV", "r2SCAN": {"vacuum_step_hafnia_less_silica_eV": 0.152, "slab_gap_eV": 0.031, "highest_filled_state_shares": {"O": 0.94, "Si": 0.0, "Hf": 0.02, "Al": 0.03, "Hg": 0.01}, "lowest_empty_state_shares": {"O": 0.46, "Si": 0.03, "Hf": 0.0, "Al": 0.0, "Hg": 0.51}, "threshold_shift_V": -1.797, "largest_force_left_eV_per_angstrom": 0.068, "dopants": {"Al": {"effective_coordination_number": 3.92, "oxygen_bond_angstrom": 1.774, "share_of_its_oxygens_on_Si": 0.43, "share_of_its_oxygens_on_Hf": 0.48}, "Hg": {"effective_coordination_number": 3.44, "oxygen_bond_angstrom": 2.36, "share_of_its_oxygens_on_Si": 0.57, "share_of_its_oxygens_on_Hf": 0.29}}, "Si_O_Si_bridges": 41, "oxygens_on_one_Si": 14, "O_O_bonds": 0}, "structure_from_the_learned_potentials": {"cell_angstrom": [10.5, 10.5, 29.0], "elements": "O O O O O O Si Si Si O O O Si O Si Si Si Si O O O O O Si O O O Si O O Si O O O Si O O O Si O O Si O O O O O Si Si O Si O O O O O Si O O Si O Si O Si Si Si O O Si O O O O Hf Hf O Hf Hf O O Hf O O O Hf O O O O O O O Hf O Hf O O O O O Hf Hf O O O Hf Hf Hf O Hf O Hf O O O Hf O Hf O O O O O Hf O O O O O Hf O O Hf O Hf O O O Hf O O Hf Hf O O O O O Al Al Al Al Al Hg Hg O O O Al O O O O", "tags": "1100110000001101000110000111010110110110110000010000101110000101010101111222211212222121212221212122212221121111211212122121111222121111111122121111111111111111111", "positions_angstrom": [[0.25, 4.252, 11.88], [3.455, 5.966, 11.08], [2.245, 6.961, 6.143], [9.739, 0.756, 5.356], [3.517, 2.532, 10.983], [7.334, 9.485, 11.402], [4.377, 3.445, 6.924], [8.325, 4.834, 6.705], [2.793, 5.748, 7.071], [3.972, 4.904, 6.292], [1.731, 2.239, 8.994], [9.006, 8.667, 5.684], [5.674, 9.24, 11.552], [1.93, 6.168, 13.284], [6.05, 4.673, 8.932], [8.053, 0.343, 12.054], [5.438, 9.182, 6.761], [8.047, 7.608, 6.481], [8.058, 1.578, 7.127], [4.265, 1.339, 13.537], [4.788, 8.106, 10.692], [2.16, 9.079, 7.894], [0.265, 2.458, 6.933], [9.608, 6.411, 8.716], [4.755, 3.789, 8.484], [6.947, 3.844, 9.97], [3.336, 4.189, 13.129], [2.632, 1.523, 10.158], [3.973, 8.956, 6.085], [8.236, 4.544, 12.099], [6.451, 1.424, 7.005], [7.939, 1.866, 11.289], [6.624, 6.621, 14.981], [10.213, 9.863, 7.563], [9.582, 5.433, 11.792], [3.556, 5.246, 18.169], [1.187, 9.284, 5.486], [5.65, 6.091, 9.52], [5.073, 7.093, 14.946], [9.506, 5.06, 7.817], [9.454, 5.973, 10.244], [3.408, 5.824, 12.722], [5.422, 9.258, 8.404], [1.712, 4.614, 7.543], [3.032, 2.526, 6.811], [6.487, 8.022, 6.354], [5.645, 2.652, 6.293], [4.227, 6.757, 9.876], [9.346, 2.083, 6.267], [3.34, 6.514, 8.384], [2.411, 8.58, 6.358], [6.914, 4.845, 7.551], [5.291, 9.376, 13.097], [8.411, 7.38, 8.09], [0.309, 9.562, 9.915], [1.586, 0.854, 11.226], [3.09, 6.211, 17.033], [0.404, 7.352, 8.487], [8.251, 6.157, 5.768], [1.647, 2.975, 7.565], [6.047, 0.08, 6.201], [0.573, 10.079, 11.406], [5.942, 1.275, 8.538], [7.245, 3.391, 11.507], [10.173, 9.781, 5.942], [5.01, 0.143, 9.216], [8.738, 3.546, 5.783], [5.264, 0.124, 10.791], [0.667, 8.96, 8.507], [5.058, 8.51, 15.747], [3.439, 0.504, 9.176], [5.932, 3.293, 12.381], [2.125, 3.967, 20.056], [2.022, 4.32, 22.111], [9.019, 4.313, 22.118], [0.27, 0.178, 21.82], [0.275, 6.903, 23.213], [7.396, 8.386, 19.409], [2.198, 6.94, 19.979], [7.273, 5.429, 21.833], [10.295, 5.011, 16.647], [7.273, 0.18, 21.827], [5.524, 5.759, 23.644], [0.254, 2.9, 21.629], [3.771, 1.65, 23.212], [9.52, 1.523, 19.31], [2.02, 0.51, 23.63], [8.632, 6.753, 19.733], [5.518, 2.948, 23.597], [2.652, 1.278, 16.405], [2.03, 8.203, 23.576], [3.789, 8.152, 21.624], [0.266, 1.651, 23.212], [3.947, 10.126, 18.18], [3.78, 6.905, 23.212], [6.741, 0.26, 18.806], [9.025, 8.2, 23.59], [0.309, 5.196, 18.637], [2.026, 5.763, 23.636], [2.013, 2.95, 23.579], [5.525, 9.565, 22.108], [0.399, 3.193, 19.323], [9.021, 0.505, 23.637], [3.774, 0.18, 21.818], [5.53, 8.201, 23.587], [3.452, 8.418, 19.444], [5.71, 9.94, 17.155], [5.524, 4.314, 22.12], [10.394, 4.613, 14.728], [0.23, 10.353, 19.05], [0.404, 10.382, 16.954], [7.35, 5.012, 19.143], [5.516, 0.505, 23.635], [4.18, 2.456, 18.664], [9.003, 4.042, 20.067], [7.269, 1.651, 23.22], [1.968, 9.641, 20.015], [9.02, 9.564, 22.11], [9.727, 7.176, 16.158], [9.028, 5.758, 23.641], [3.779, 2.901, 21.631], [1.562, 6.109, 16.41], [3.777, 5.427, 21.828], [1.187, 3.864, 13.579], [7.514, 8.828, 17.348], [5.812, 0.643, 15.721], [7.142, 3.158, 18.406], [9.012, 2.948, 23.595], [7.267, 2.898, 21.634], [2.023, 9.569, 22.104], [9.004, 9.549, 20.026], [0.271, 5.426, 21.827], [0.266, 6.795, 19.844], [0.291, 3.041, 17.144], [0.886, 8.234, 16.58], [6.559, 6.696, 18.259], [1.002, 2.085, 14.474], [5.459, 8.726, 19.907], [7.704, 6.966, 16.554], [8.365, 5.167, 17.213], [0.269, 8.15, 21.627], [7.277, 6.905, 23.219], [7.574, 1.811, 19.625], [7.279, 8.149, 21.629], [9.663, 0.07, 12.042], [4.536, 6.751, 13.406], [0.237, 8.294, 18.514], [2.878, 7.802, 17.5], [4.303, 2.765, 12.507], [3.159, 1.232, 18.104], [5.73, 0.378, 14.009], [0.865, 7.592, 13.245], [0.953, 1.612, 16.237], [9.794, 2.562, 9.828], [2.674, 0.035, 14.366], [1.29, 8.899, 12.179], [7.362, 0.657, 13.446], [1.536, 1.459, 18.92], [3.869, 3.987, 19.357], [1.371, 8.646, 14.685], [4.104, 6.091, 15.789], [5.51, 4.533, 20.028], [9.914, 6.715, 12.71]]}, "structure_after_r2SCAN": {"cell_angstrom": [10.5, 10.5, 29.0], "elements": "O O O O O O Si Si Si O O O Si O Si Si Si Si O O O O O Si O O O Si O O Si O O O Si O O O Si O O Si O O O O O Si Si O Si O O O O O Si O O Si O Si O Si Si Si O O Si O O O O Hf Hf O Hf Hf O O Hf O O O Hf O O O O O O O Hf O Hf O O O O O Hf Hf O O O Hf Hf Hf O Hf O Hf O O O Hf O Hf O O O O O Hf O O O O O Hf O O Hf O Hf O O O Hf O O Hf Hf O O O O O Al Al Al Al Al Hg Hg O O O Al O O O O", "tags": "1100110000001101000110000111010110110110110000010000101110000101010101111222211212222121212221212122212221121111211212122121111222121111111122121111111111111111111", "positions_angstrom": [[0.276, 4.082, 11.748], [3.475, 5.786, 10.988], [2.245, 6.961, 6.143], [9.739, 0.756, 5.356], [3.537, 2.431, 10.978], [7.334, 9.412, 11.305], [4.377, 3.445, 6.924], [8.325, 4.834, 6.705], [2.793, 5.748, 7.071], [3.972, 4.904, 6.292], [1.731, 2.239, 8.994], [9.006, 8.667, 5.684], [5.664, 9.158, 11.501], [1.908, 5.981, 13.116], [6.05, 4.673, 8.932], [8.049, 0.247, 11.984], [5.438, 9.182, 6.761], [8.047, 7.608, 6.481], [8.058, 1.578, 7.127], [4.305, 1.174, 13.519], [4.723, 8.062, 10.657], [2.16, 9.079, 7.894], [0.265, 2.458, 6.933], [9.608, 6.411, 8.716], [4.755, 3.789, 8.484], [6.968, 3.81, 9.93], [3.331, 3.99, 13.079], [2.649, 1.462, 10.133], [3.973, 8.956, 6.085], [8.283, 4.404, 12.056], [6.451, 1.424, 7.005], [8.037, 1.797, 11.17], [6.561, 6.181, 14.868], [10.213, 9.863, 7.563], [9.605, 5.322, 11.761], [3.492, 4.741, 17.956], [1.187, 9.284, 5.486], [5.674, 6.093, 9.51], [5.031, 6.71, 14.858], [9.506, 5.06, 7.817], [9.48, 5.904, 10.228], [3.386, 5.608, 12.627], [5.422, 9.258, 8.404], [1.712, 4.614, 7.543], [3.032, 2.526, 6.811], [6.487, 8.022, 6.354], [5.645, 2.652, 6.293], [4.217, 6.694, 9.86], [9.346, 2.083, 6.267], [3.34, 6.514, 8.384], [2.411, 8.58, 6.358], [6.914, 4.845, 7.551], [5.343, 9.234, 13.054], [8.411, 7.38, 8.09], [0.266, 9.55, 9.907], [1.54, 0.812, 11.172], [3.012, 5.757, 16.867], [0.404, 7.352, 8.487], [8.251, 6.157, 5.768], [1.647, 2.975, 7.565], [6.047, 0.08, 6.201], [0.574, 9.985, 11.414], [5.942, 1.275, 8.538], [7.256, 3.305, 11.443], [10.173, 9.781, 5.942], [5.016, 0.131, 9.208], [8.738, 3.546, 5.783], [5.253, 0.072, 10.784], [0.667, 8.96, 8.507], [5.012, 8.112, 15.657], [3.436, 0.469, 9.131], [5.96, 3.134, 12.306], [2.052, 3.502, 19.904], [1.945, 3.811, 21.974], [8.942, 3.805, 21.98], [0.193, -0.33, 21.682], [0.198, 6.395, 23.075], [7.332, 7.871, 19.308], [2.135, 6.439, 19.8], [7.196, 4.92, 21.695], [10.202, 4.546, 16.54], [7.196, -0.329, 21.689], [5.447, 5.251, 23.506], [0.177, 2.392, 21.491], [3.694, 1.142, 23.075], [9.463, 1.039, 19.17], [1.943, 0.002, 23.492], [8.572, 6.248, 19.566], [5.442, 2.439, 23.46], [2.575, 0.924, 16.304], [1.953, 7.695, 23.438], [3.712, 7.644, 21.487], [0.189, 1.143, 23.074], [3.859, 9.674, 18.022], [3.703, 6.397, 23.075], [6.672, -0.179, 18.711], [8.949, 7.692, 23.452], [0.215, 4.717, 18.496], [1.949, 5.255, 23.498], [1.937, 2.441, 23.441], [5.448, 9.056, 21.971], [0.311, 2.718, 19.212], [8.945, -0.003, 23.5], [3.698, -0.329, 21.68], [5.453, 7.693, 23.45], [3.385, 7.937, 19.316], [5.68, 9.523, 17.096], [5.448, 3.806, 21.983], [10.35, 4.273, 14.55], [0.159, 9.874, 18.943], [0.345, 9.942, 16.827], [7.263, 4.511, 18.991], [5.44, -0.004, 23.498], [4.098, 2.001, 18.569], [8.912, 3.526, 19.92], [7.192, 1.143, 23.082], [1.904, 9.157, 19.875], [8.944, 9.056, 21.973], [9.653, 6.713, 16.053], [8.951, 5.249, 23.504], [3.702, 2.392, 21.494], [1.484, 5.636, 16.256], [3.7, 4.919, 21.69], [1.195, 3.517, 13.531], [7.45, 8.363, 17.251], [5.81, 0.275, 15.69], [7.047, 2.657, 18.285], [8.936, 2.44, 23.458], [7.19, 2.39, 21.497], [1.946, 9.061, 21.967], [8.934, 9.055, 19.888], [0.194, 4.917, 21.689], [0.206, 6.316, 19.734], [0.162, 2.579, 16.991], [0.808, 7.761, 16.485], [6.479, 6.211, 18.127], [0.983, 1.76, 14.36], [5.386, 8.261, 19.729], [7.634, 6.515, 16.453], [8.278, 4.685, 17.058], [0.192, 7.642, 21.489], [7.2, 6.397, 23.082], [7.529, 1.345, 19.534], [7.202, 7.641, 21.492], [9.665, 0.006, 12.029], [4.531, 6.524, 13.285], [0.175, 7.826, 18.388], [2.803, 7.332, 17.358], [4.34, 2.589, 12.518], [3.076, 0.768, 18.008], [5.752, 0.229, 13.979], [0.906, 7.416, 13.185], [0.848, 1.159, 16.132], [10.064, 2.453, 10.289], [2.827, -0.35, 14.471], [1.28, 8.785, 12.143], [7.342, 0.618, 13.343], [1.461, 0.994, 18.783], [3.781, 3.563, 19.227], [1.403, 8.321, 14.646], [4.015, 5.684, 15.602], [5.416, 4.082, 19.883], [9.92, 6.572, 12.697]]}, "run_times": ["melt and quench of 2 cells with the learned potential PET-MAD, 64 runs (163 atoms): 2,232 to 5,127 s each on 4 vCPUs (AMD EPYC, Intel Xeon).", "r²SCAN relaxation, 123 runs (163 atoms): 96 to 1,731 s each on 16 vCPUs (AMD EPYC, Intel Xeon).", "HSE06 single point, 3 runs (163 atoms): 412 to 767 s each on 16 vCPUs (AMD EPYC, Intel Xeon)."]}